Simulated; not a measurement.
{"formula": "Ac(OH)3", "space_group": "P6_3/m", "property": "relaxed structure and formation energy", "method": {"name": "r²SCAN", "program": "dft", "known_error": "On oxides and halides in our tests, it missed measured formation enthalpies by 0.07 eV per atom and volumes by 1% on average."}, "notes": ["A learned potential took the relaxation's first steps, and DFT finished it. No distortion of lower symmetry was looked for, except any that an order of spins or orbitals brings, so the crystal may be unstable against one.", "The values with spin–orbit coupling rest on a further run, with no atom moved. All the others leave it out.", "The hull is built from a list of measured and predicted phases of these elements, in the same method. Most of those were relaxed by a learned potential and then loosely by DFT, which in a few left the potential's cell as it was.", "The formation energy leaves out zero-point energy, which matters with so much hydrogen.", "The formation energy is relative to fcc Ac, O₂ molecules and H₂ molecules.", "Our list of phases has no other structure of this formula, so none was compared.", "Actinium has no stable isotope, so this crystal is radioactive.", "The gap in r²SCAN is typically 20 to 30% too narrow, by our tests."], "structure": {"cell": {"a": 6.736, "c": 4.01}, "sites": [["Ac", "2c", "1/3", "2/3", 0.25], ["O", "6h", 0.3906, 0.0819, 0.25], ["H", "6h", 0.2755, 0.1267, 0.25]], "relaxed_in": "r²SCAN", "before_relaxation": {"source": "a guess, made by putting other elements into another crystal's structure, and relaxing or resizing it with learned potentials", "space_group": "P6_3/m", "cell": {"a": 6.751, "c": 3.885}, "sites": [["Ac", "2c", "1/3", "2/3", 0.25], ["O", "6h", 0.3936, 0.0821, 0.25], ["H", "6h", 0.267, 0.111, 0.25]]}}, "values": {"formation_energy_eV_per_atom": -2.093, "energy_above_hull_meV_per_atom": 0, "cohesive_energy_eV_per_atom": 4.82, "band_gap_eV": 3.98, "gap_is_direct": true, "least_direct_gap_eV": 3.98, "density_g_per_cm3": 5.86, "volume_Å3_per_atom": 11.26, "magnetic_order": "none", "formation_energy_with_spin_orbit_eV_per_atom": -2.091, "band_gap_with_spin_orbit_eV": 3.95, "least_direct_gap_with_spin_orbit_eV": 3.95, "dimensions_of_bonding": 3, "is_polar": false, "nearest_neighbours_Å": {"O–H": 0.96, "Ac–O": 2.63}, "neighbours": {"Ac": "9 O (3 at 2.63 and 6 at 2.68 Å) [AcO₉ tricapped trigonal prism]", "O": "1 H at 0.96 Å and 3 Ac (1 at 2.63 and 2 at 2.68 Å)", "H": "1 O at 0.96 Å, facing 2 O at 2.61 Å (O–H···O 114°)"}, "lowest_mixture_of_other_formulas": [{"formula": "AcO(OH)", "space_group": "P2_1", "share_of_atoms": 0.571, "formation_energy_eV_per_atom": -2.745, "structure_is_by_analogy": true}, {"formula": "H2O", "space_group": "Cmc2_1", "share_of_atoms": 0.429, "formation_energy_eV_per_atom": -1.045, "structure_is_from": "the Materials Project"}], "energy_above_that_mixture_meV_per_atom": -77}, "notes_on_the_results": {"notes": ["Through its 9 O, Ac shares faces with 2 Ac, and edges with 6 Ac.", "The relaxed crystal is itself among the listed phases, one built by analogy with a form of LaO₃H₃.", "No moments survive from a start with parallel spins.", "The band gap is direct, at Γ."]}, "run_times": {"relaxation_and_ground_state": ["The learned potential PET-MAD, first guess at the structure, which DFT may not use (14 atoms): 12 s on 4 vCPUs (Intel Xeon).", "r²SCAN single point, 3 runs (14 atoms): from 4 s (45 k-points) to 20 s (96 k-points, spin-polarised) on 4 vCPUs (AMD EPYC), summing to 35 s.", "r²SCAN relaxation (14 atoms, 96 k-points, 10 steps): 44 s on 4 vCPUs (AMD EPYC).", "r²SCAN single point with band energies, 2 runs (14 atoms, 96 k-points): 7 s (bands at 3 k-points) and 9 s (bands at 48 k-points) on 4 vCPUs (AMD EPYC).", "r²SCAN+SOC single point with band energies (14 atoms, 45 k-points, bands at 8 k-points): 30 s on 4 vCPUs (AMD EPYC).", "Together these used 9.1 vCPU-minutes."]}}